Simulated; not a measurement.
{"formula": "CaOsSi", "space_group": "P4/nmm", "property": "optical response and colour of a metal", "method": {"name": "r²SCAN", "program": "dft", "known_error": "In our tests on 21 metals, its reflectance near 633 nm missed the measured one by 4 percentage points in the median, but by 19 to 28 in copper, TiN and AuAl₂, and in an earlier test by 38 in VN."}, "notes": ["The spectrum is that of independent particles, without local fields or spin–orbit coupling. The free electrons' damping isn't calculated, but taken as 0.1 eV. The transitions between bands are smeared by 0.1 eV, and their lifetimes, which would smooth peaks and dips, are left out.", "A reflectance is a flat surface's at normal incidence, and the colour is that of its mirror reflection in daylight. They and ε are means over polarisations. The film is free-standing and has that mean ε, and the sunlight is AM1.5G. The sphere is far smaller than the wavelength, and a value for a range is a mean over photon energy. The dip is the lowest clear local minimum from 390 to 750 nm, and its place is only rough.", "The lowest plasmon is taken as the first energy at which ε₁ rises through zero with an ε₂ under 2, or under 5 if that zero is sharp. The strongest peak of energy loss can lie far higher."], "values": {"unscreened_plasma_energy_of_free_electrons_eV": 2.51, "least_unscreened_plasma_energy_over_polarisations_eV": 1.19, "polarisation_of_plasmon_and_onset": "across c", "lowest_plasmon_eV": 7.12, "interband_onset_eV": null, "reflectance_percent": {"450 nm": 34, "550 nm": 34, "633 nm": 42, "650 nm": 46}, "permittivity_at_633_nm": {"ε1": -0.67, "ε2": 8.5}, "dip_in_reflectance": {"wavelength_nm": 580, "reflectance_percent": 31}, "interband_ε2": {"0.5 eV": 2.1, "0.75 eV": 12, "1 eV": 42, "1.25 eV": 33, "1.5 eV": 18, "2 eV": 7.7, "3 eV": 11, "5 eV": 7.4}, "plasmonic_quality_−ε1/ε2_at_633_nm": 0.08, "colour_CIELAB": {"L*": 66, "a*": 2, "b*": 0, "C*": 2}, "sunlight_absorbed_by_an_opaque_piece_percent": 52, "daylight_through_a_10_nm_film_percent": 46, "width_of_hyperbolic_range_eV": 0.13, "absorption_of_a_small_sphere_in_water_um2_per_um3": {"400 to 700 nm": 19, "700 to 1350 nm": 6.4}, "mean_interband_ε2_from_800_to_2500_nm": 24}, "structure": {"origin_choice": 2, "cell": {"a": 4.243, "c": 6.746}, "sites": [["Ca", "2c", 0.25, 0.25, 0.3207], ["Os", "2a", 0.75, 0.25, 0], ["Si", "2c", 0.25, 0.25, 0.8306]], "relaxed_in": "r²SCAN", "starting_structure": "a calculated one from the Open Quantum Materials Database"}, "ground_state": {"method": "r²SCAN", "program": "dft", "energy_above_hull_meV_per_atom": 0, "magnetic_order": "none"}, "notes_on_the_results": {"notes": ["The free electrons' plasma energy is 2.51 eV (3.0 across c and 1.2 along c). The plasmon is given for light polarised across c, where the crystal conducts best. That polarisation's ε₁ first rises through zero at 0.50 eV, but with an ε₂ of 9.6 that is too damped to count as a plasmon. The lowest zero that is sharp, or has little loss, is the plasmon at 7.12 eV. By axis, the lowest plasmons are: 7.12 eV (a zero at 0.50 eV is too damped) across c and 7.11 eV (a zero at 0.24 eV is too damped) along c.", "Up to 8 eV, the mean ε₂ of the transitions between bands has local peaks of 49 at 1.1 eV, 11 at 3.0 eV and 11 at 5.4 eV. For light polarised across c, the ε₂ of the transitions between bands is already over 1 at 0.3 eV, the lowest energy that is looked at, so no onset is given. A clear window, in which it stays under 1 just above the plasmon, is looked for only where the plasmon lies under 5 eV.", "At 633 nm, by axis, ε is 0.16 + 9.8i across c and −2.3 + 6.0i along c. Depending on the polarisation, it reflects 41% across c and 44% along c, a contrast of 3 points.", "Between 0.5 and 5 eV, a small sphere of it in water absorbs with its most prominent peak at 4.28 eV, where its cross-section for each volume is 40 μm² per μm³ and ε is 0.47 + 6.5i for the polarisation that absorbs most. The sphere's plasmon needs ε₁ near −3.5 and a small ε₂.", "From 0.3 eV, the lowest energy that is looked at, to 0.43 eV the crystal is hyperbolic: ε₁ is negative for one polarisation and positive for another, and in both larger in size than ε₂. The loss matters least at 0.32 eV, where ε is −50 + 27i across c and 11 + 5.0i along c. Its upper end is set by the negative ε₁, and just beyond it ε is −12 + 12i across c."]}, "run_times": {"this_property": ["r²SCAN single point with independent-particle optics (6 atoms, 490 k-points, 245-point k-mesh for the optics, 88 bands, k·p interpolation between the k-points): 72 s on 4 vCPUs (Intel Xeon)."]}}